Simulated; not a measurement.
{"property": "capture of carriers at a defect's level", "host": "β-Ga₂O₃", "formula": "Ga2O3", "space_group": "C2/m", "defect": "S on a site of O next to an interstitial Ga", "symbol": "S_O–Ga_i", "level": "(+2/+1)", "lies_on": "site 1 of O's 3 kinds (3 Ga at a mean 1.91 Å in the crystal)", "series": ["Capture at the levels of S_O–Ga_i in β-Ga₂O₃", "Capture at the (+2/+1) level of S_O in β-Ga₂O₃, alone and with a neighbouring defect", "Capture at the (+2/+1) level of Ga_i in β-Ga₂O₃, alone and with a neighbouring defect"], "method": "Every value is calculated by DFT, and not measured, in our plane-wave PAW DFT code. Each is under its method's name: the screened hybrid HSE06; DD-r²SCAN, which is r²SCAN with a share of 1/ε∞ = 0.265 of unscreened exact exchange; the middle-range hybrid HISS; or plain r²SCAN, whose gap is too narrow. The cell has 170 sites, on r²SCAN's lattice, with one mean-value k-point and smooth cutoffs centred on 510 eV (HSE06 and HISS) and 540 eV (DD-r²SCAN and r²SCAN). Each charge's start came from a search of many sites, shapes and spins in r²SCAN and HSE06, on an earlier build. HSE06 relaxed those starts. To find two states that a downhill path joins, one charge's structure is then given the other charge and relaxed. Each method relaxed both states at those spins, and followed each along the line through the minima, with closed shells kept unpolarised. Lower electronic states were searched for at both minima's structures, and not at the other points. The points take a looser SCF tolerance than the default, which moved a test's energy by under 0.2 meV. Where the carrier leaves its orbital on the defect, the difference of the two curves is extended as a straight line. Levels have Kumagai and Oba's correction (Phys. Rev. B 89, 195205), and count from that method's own band edges. The ions beyond the cell are added, as a second vibration that a point charge displaces, to the relaxation energies, Huang–Rhys factors, light, barriers and cross-sections. Cross-sections follow Alkauskas, Yan and Van de Walle (Phys. Rev. B 90, 075202), on each method's anharmonic curves. All take HSE06's electron–phonon coupling with the bands within 26 meV of the edge, uncorrected for the cell's charge, and a point charge's Sommerfeld factor at HSE06's harmonic mean mass. That analysis is by our own code. There is no spin–orbit coupling, dispersion term, vibrational entropy or narrowing of the gap by vibrations.", "lab_check": {"result": "This kind missed most of the marks that were set before it was compared with measurements. Only its levels passed. The figures are HSE06's, mostly for Si, Ge and GaN, and no gate oxide or silicon nitride was checked.", "levels": "Passed in HSE06 and DD-r²SCAN, and missed in the other two. 55 of 57 were found, and missed by 0.13 eV on average (10% of the gap), and by up to 0.67. DD-r²SCAN's missed by 0.13, HISS's by 0.18 and r²SCAN's by 0.28. Differences within a host missed by 0.14 eV, which is 90% of their mean size, though those over 0.2 eV had the right sign in 93% of pairs. The only three in oxides (Ga₂O₃ and ZnO) were all about 0.4 eV too shallow (34 to 71% of their depth). HSE06's gaps of GaN and AlN are 8% too narrow, and the other hybrids' 5 to 16% too wide. Oxides' gaps may be further off.", "relaxation_energies": "Missed. 20 were too large by 0.17 eV on average (53% of the measured mean), as an offset and not a factor, and the other hybrids' were larger still. In GaN about 0.07 eV of that comes from how the measured ones are defined. Changes within a host were good to 28%, and those over 0.1 eV had the right sign in 96% of pairs. Ten phonon energies were 37% too low, largely as they leave out the ions beyond the cell.", "light": "Missed. All 16 energies were too low, by 0.45 eV on average (17%; DD-r²SCAN's missed by 12% and HISS's by 11%) and by up to 1.3 in ZnO, though changes over 0.2 eV within a host all had the right sign. Ten widths in GaN were within 11% on average, but their order was unreliable.", "cross_sections": "Missed badly. 30 of 44 got a value. The 16 that release under three times their relaxation energy were off by a median factor of 10, and by up to 10⁵. The other 14 were off by a median factor of about 6,000, and by up to 10¹⁰ or more, nearly all too low, as were all 7 at attractive centres.", "barriers": "Missed. The cross-sections' own had a value for only 11, which missed by 0.02 eV on average, or as much as their size. Of the 16 classical barriers on the curves, 8 were under 0.1 eV, and the rest were 0.12 to 2.3 eV. So a high barrier or a small cross-section here doesn't show that the real capture is slow."}, "known_error": "A random sample, of 69 levels of 25 defects, was repeated in HSE06 in a cell about twice as large, at one k-point. In gaps over 2 eV the levels moved by 0.3% of the gap on average, the relaxation energies by 1.5% of their mean and the barriers by 5% of theirs. In narrower gaps those were 1.3%, 7% and 27%, the last mostly in a few cases. Cross-sections typically moved under twofold, but at worst by over 10⁵ (in Ge). By the later, fuller set of those repeats, about one in nine distances between the minima, and one in seven Huang–Rhys factors, moved by 10% or more. Searching 26 crossings in all coordinates changed their barriers by about 20% of their mean, and lowered 5 by over 0.1 eV. In a small cell, VASP's HSE06 repeated 172 sums of the two relaxation energies to 0.3% of their mean in the wider gaps, and to 0.5% in the narrower. In one more it ended in another electronic state, and was 55% higher. A barrier that rests on an extended curve is rough. Searching 61 defects again, with three times the random moves, found a lower state at 7 of their 183 stable charges (4%).", "definitions": "Q is the mass-weighted distance along the straight line from the higher charge's minimum (x = 0) to the lower's (x = 1). A charge's relaxation energy is its energy at the other's structure above its own minimum. Its phonon energy is from the cell's curvature along Q about that minimum, and its Huang–Rhys factor counts the phonons in its relaxation. A barrier on the curves is the least classical energy at which the two states meet, with the carrier at its band's edge. Tunnelling or a crossing off the line can make a real activation energy far lower, and a repulsive centre's field adds to it. Marcus's is (released − λ)²/4λ, for the mean relaxation energy λ, where the two are within twofold. A capture is inverted if it releases more than the final charge's relaxation energy. Light's energies are vertical ones, between the level and that band's edge. They're given where they lie in the gap and both charges keep the carrier on the defect, and don't show that it glows. A width is at half height, for a Gaussian. It takes one vibration along the line for all those in the cell, and so is narrower than they would give wherever soft and stiff ones both take part. A cross-section is for direct capture by many phonons alone, into one final structure, and is the coefficient over √(3kT/m), with the density-of-states mass. It leaves out capture through excited or hydrogen-like states, other vibrations, Auger capture and light, so a real one can be far larger. The carrier is taken to be in its band, though many oxides trap holes by themselves. A host's atom between the sites, with an empty site beside it, has sometimes just swung aside by about 1 Å, with its bonds whole. A small v is a vacancy.", "notes_with_values_in_HSE06_unless_they_name_another_method": ["In this host HSE06 traps a hole with no defect, about 0.24 eV from its band's edge. So a defect binds one only by as much as its level is deeper than that.", "Some of these results are doubtful; see the notes after them."], "band_gap_eV": {"HSE06": 4.21, "DD-r²SCAN": 5.54, "HISS": 5.39, "r²SCAN": 3.02}, "level_above_valence_band_eV": {"HSE06": 3.37, "DD-r²SCAN": 4.19, "HISS": 4.1, "r²SCAN": 2.5}, "distance_between_the_minima_u½Å": {"HSE06": 2.1, "DD-r²SCAN": 2.1, "HISS": 2.13, "r²SCAN": 2.02}, "longest_move_of_an_atom_Å": {"HSE06": 0.19, "DD-r²SCAN": 0.19, "HISS": 0.19, "r²SCAN": 0.18}, "part_of_each_relaxation_energy_from_ions_beyond_the_cell_eV": 0.3, "states": [{"charge": 2, "net_spin_μB": 1, "structure_in_HSE06": "One Ga lies between the sites, with 4 O at 1.82 to 2.00 Å and 1 Ga at 2.40 Å. One Ga lies between the sites, with 3 O at 1.87 to 1.94 Å, 1 S at 2.26 Å and 1 Ga at 2.40 Å. One S lies on a 3-fold site of O, with 4 Ga at 2.26 to 2.31 Å and 1 O at 2.85 Å. A 6-fold site of Ga is empty, 1.24 Å from the Ga, 1.15 Å from the Ga and 3.42 Å from the S.", "relaxation_energy_eV": {"HSE06": 1.21, "DD-r²SCAN": 1.32, "HISS": 1.4, "r²SCAN": 1.06}, "phonon_energy_meV": {"HSE06": 40, "DD-r²SCAN": 44, "HISS": 45, "r²SCAN": 38}, "Huang_Rhys_factor": {"HSE06": 26.0, "DD-r²SCAN": 27.0, "HISS": 28.0, "r²SCAN": 24.0}}, {"charge": 1, "net_spin_μB": 0, "structure_in_HSE06": "One Ga lies between the sites, with 4 O at 1.85 to 2.08 Å and 1 Ga at 2.23 Å. One Ga lies between the sites, with 3 O at 1.95 to 2.02 Å, 1 Ga at 2.23 Å and 1 S at 2.32 Å. One S lies on a 3-fold site of O, with 4 Ga at 2.25 to 2.32 Å and 3 O at 2.85 to 2.91 Å. A 6-fold site of Ga is empty, 1.16 Å from the Ga, 1.07 Å from the Ga and 3.39 Å from the S.", "relaxation_is_a_rough_one_from_an_extended_curve_in": "r²SCAN", "relaxation_energy_eV": {"HSE06": 0.95, "DD-r²SCAN": 1.13, "HISS": 1.26, "r²SCAN": 0.78}, "phonon_energy_meV": {"HSE06": 42, "DD-r²SCAN": 45, "HISS": 46, "r²SCAN": 38}, "Huang_Rhys_factor": {"HSE06": 19.0, "DD-r²SCAN": 22.0, "HISS": 24.0, "r²SCAN": 16.0}}], "electron_capture": {"reaction": "S_O–Ga_i(+2) + e⁻ → S_O–Ga_i(+1)", "centre": "attractive", "energy_released_eV": {"HSE06": 0.84, "DD-r²SCAN": 1.36, "HISS": 1.29, "r²SCAN": 0.52}, "barrier_rests_on_an_extended_curve_in": "DD-r²SCAN and r²SCAN", "barrier_on_the_curves_eV": {"HSE06": 0.01, "DD-r²SCAN": 0.02, "HISS": 0.0, "r²SCAN": 0.03}, "Marcus's_barrier_eV": {"HSE06": 0.01, "DD-r²SCAN": 0.0, "HISS": 0.0, "r²SCAN": 0.04}, "emitted_light_eV": {"DD-r²SCAN": 0.22}, "absorbed_light_that_frees_the_carrier_eV": {"HSE06": 2.05, "DD-r²SCAN": 2.68, "HISS": 2.69, "r²SCAN": 1.58}, "doubts_on_the_cross_section": "A value over 1.6e-13 cm² passes what s-wave scattering allows at 300 K, so it only shows that the capture is very fast.", "direct_multiphonon_cross_section_at_300_K_cm²": {"HSE06": 5.8e-12, "DD-r²SCAN": 4.3e-12, "HISS": 5.8e-12, "r²SCAN": 2.5e-12}, "its_range_among_the_hybrids_in_decades": 0.1, "in_HSE06": {"coupling_eV_per_u½Å": 0.26, "coupling_taken_at": "S_O–Ga_i(+1)", "Sommerfeld_factor_at_300_K": 15.0, "coefficient_at_300_K_cm³_per_s": 0.00013, "cross_section_cm²": {"150 K": 1.3e-11, "450 K": 3.5e-12}, "its_activation_energy_near_300_K_eV": -0.03}}, "hole_capture": {"reaction": "S_O–Ga_i(+1) + h⁺ → S_O–Ga_i(+2)", "centre": "repulsive", "energy_released_eV": {"HSE06": 3.37, "DD-r²SCAN": 4.19, "HISS": 4.1, "r²SCAN": 2.5}, "Marcus's_barrier_eV": {"HSE06": 1.21, "DD-r²SCAN": 1.78, "HISS": 1.44, "r²SCAN": 0.68}, "emitted_light_eV": {"HSE06": 2.16, "DD-r²SCAN": 2.86, "HISS": 2.7, "r²SCAN": 1.44}, "its_width_at_0_K_eV": {"HSE06": 0.59, "DD-r²SCAN": 0.61, "HISS": 0.63, "r²SCAN": 0.56}, "absorbed_light_that_frees_the_carrier_eV": {"DD-r²SCAN": 5.32, "HISS": 5.35}, "doubts_on_the_cross_section": "The coupling along the line is very weak, as it is where symmetry forbids it, so other vibrations, or a band just past the edge, may carry the capture. A point charge overstates the repulsion of so heavy or weakly screened a carrier.", "direct_multiphonon_cross_section_at_300_K_cm²": {"HSE06": "under 1e-24", "DD-r²SCAN": "under 1e-24", "HISS": "under 1e-24", "r²SCAN": "under 1e-24"}, "in_HSE06": {"coupling_eV_per_u½Å": 0.0031, "coupling_taken_at": "S_O–Ga_i(+2)", "Sommerfeld_factor_at_300_K": 1.4e-05}}, "agreement_between_methods": {"the_level_lies": {"in the gap's upper half": "HSE06, DD-r²SCAN, HISS and r²SCAN"}, "the_lower_barrier_on_the_curves_is": {"the electron's": "HSE06, DD-r²SCAN, HISS and r²SCAN"}, "the_electron's_capture_is": {"not inverted": "HSE06 and r²SCAN", "inverted": "DD-r²SCAN and HISS"}, "the_hole's_capture_is": {"inverted": "HSE06, DD-r²SCAN, HISS and r²SCAN"}, "range_of_λ_among_the_hybrids_as_percent_of_its_mean": 20}, "atoms_in_HSE06": {"orbital_that_takes_the_carrier": "By Löwdin's projections at x = 0.5 and one k-point, which can make like atoms differ, it has 22% on Ga1 (mostly p), 21% on Ga2 (mostly p), 8% on O2 (mostly p), 8% on O3 (mostly p), 6% on O5 (mostly p) and 6% on O4 (mostly p), and 5% on the half of the atoms that is furthest from the defect.", "bonds_and_near_distances_that_change_most_Å_from_+2_to_+1": ["Ga1–Ga2 2.397 → 2.230", "Ga1–O4 1.901 → 1.995", "Ga1–O5 1.902 → 1.997", "Ga2–O3 1.869 → 1.957", "O2–Ga2 1.868 → 1.954", "O6–Ga2 1.936 → 2.020"], "columns": "atom | place at x = 0, in Å from the defect's middle | move to x = 1, in Å | moments at x = 0 and 1, in μB | Bader charges likewise", "nearest_atoms": ["Ga1 | -1.56 -0.01 1.37 | 0.03 0.00 -0.10 | 0.24 0.00 | 1.63 1.39", "S1 | 1.98 0.01 -1.67 | -0.04 0.00 -0.01 | 0.00 0.00 | -1.04 -1.04", "Ga2 | 0.23 0.00 -0.23 | -0.08 0.00 0.03 | 0.22 0.00 | 1.56 1.32", "O1 | -2.83 0.00 0.07 | -0.15 0.00 0.04 | 0.06 0.00 | -1.33 -1.35", "O2 | -0.29 -1.71 -0.77 | 0.14 -0.12 -0.06 | 0.08 0.00 | -1.32 -1.34", "O3 | -0.30 1.71 -0.78 | 0.14 0.12 -0.06 | 0.08 0.00 | -1.32 -1.34", "O4 | -0.88 -1.64 2.08 | 0.01 -0.06 0.02 | 0.07 0.00 | -1.33 -1.35", "O5 | -0.89 1.63 2.07 | 0.01 0.06 0.03 | 0.07 0.00 | -1.33 -1.35", "O6 | 1.40 0.00 1.31 | 0.05 0.00 0.04 | 0.06 0.00 | -1.34 -1.35", "O7 | -2.93 0.00 2.83 | 0.01 0.00 -0.02 | 0.00 0.00 | -1.35 -1.35", "Ga3 | 3.01 0.01 0.34 | -0.03 0.00 -0.02 | 0.01 0.00 | 1.88 1.87"]}, "curves_in_HSE06": {"columns": "x | Q in u½Å | the cell's energy in eV above its own minimum, of S_O–Ga_i(+2) | of S_O–Ga_i(+1). Brackets mark a point that the curve leaves out, as one charge's electrons are changing their state there or before it, and a dash one that wasn't obtained.", "points": ["-2.45 | -5.16 | (3.012) | –", "-1.71 | -3.59 | (1.309) | (2.233)", "-0.88 | -1.85 | 0.512 | (1.403)", "-0.40 | -0.83 | 0.127 | (1.020)", "0.00 | 0.00 | 0.000 | 0.652", "0.25 | 0.53 | 0.055 | 0.414", "0.50 | 1.05 | 0.225 | 0.203", "0.75 | 1.58 | 0.511 | 0.055", "1.00 | 2.10 | 0.914 | 0.000", "1.41 | 2.96 | 1.820 | 0.163", "1.78 | 3.73 | 2.890 | 0.612", "2.16 | 4.54 | 4.245 | 1.407", "2.56 | 5.38 | (5.893) | 2.606"]}, "host_crystal": {"primitive_cell_Å": ["0.0000 3.0398 0.0000", "-1.3888 0.0000 5.6410", "6.1283 -1.5199 0.0022"], "supercell_matrix": [[-2, -2, -1], [-4, 1, 0], [1, -1, -2]], "nearest_image_Å": 12.6, "means_over_directions_in_r²SCAN": {"optical_permittivity": 3.78, "static_permittivity": 11.0, "mean_longitudinal_optical_phonon_meV": 80}, "masses_of_one_band_and_valley_in_HSE06": {"electron": {"density_of_states": 0.27, "harmonic_mean": 0.27}, "hole": {"density_of_states": 3.7, "harmonic_mean": 3.6}}}, "notes_on_the_results": {"notes_with_values_in_HSE06_unless_they_name_another_method": ["S_O–Ga_i(+2) is never the lowest charge (a negative U), by at least 0.27 eV: +3 and +1 are equal at 3.64 eV from the valence band's edge."]}, "run_times": ["HSE06 relaxation and search for lower electronic states in our DFT code, 3 runs (171 atoms): 21 to 30 s each on one H100.", "HSE06 in our DFT code: both charges' relaxations, the points of both curves, and the searches for lower electronic states (171 atoms): 176 s on one H100.", "HSE06 relaxation of the perfect supercell, and band edges in the primitive cell, in our DFT code (170 atoms): 19 s on one H200.", "HSE06 electron–phonon couplings with the band edges in our DFT code (171 atoms): 160 s on one H100.", "DD-r²SCAN in our DFT code: both charges' relaxations, the points of both curves, and the searches for lower electronic states (171 atoms): 294 s on one H100.", "DD-r²SCAN relaxation of the perfect supercell, and band edges in the primitive cell, in our DFT code (170 atoms): 17 s on one H200.", "HISS in our DFT code: both charges' relaxations, the points of both curves, and the searches for lower electronic states (171 atoms): 260 s on one H100.", "HISS relaxation of the perfect supercell, and band edges in the primitive cell, in our DFT code (170 atoms): 51 s on one H200.", "r²SCAN in our DFT code: both charges' relaxations, the points of both curves, and the searches for lower electronic states (171 atoms): 885 s on 32 vCPUs (Intel Xeon 6975P-C).", "r²SCAN relaxation of the perfect supercell, and band edges in the primitive cell, in our DFT code (170 atoms): 20 s on 32 vCPUs (AMD EPYC)."]}